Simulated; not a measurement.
{"formula": "C24H26Cd2N4O10", "space_group": "P-1", "property": "orbital make-up of the electronic states", "method": {"name": "r²SCAN+rVV10, with Löwdin's projections of the states", "program": "our DFT code", "known_error": "In our tests on 61 crystals, our DFT code and VASP agreed within 0.05 eV on a centre and 1 point on a share nine times in ten, but another choice of orbitals often changes a share by 10 to 60% of itself, and typically moves a centre by 0.1 eV, or by 0.3 for an early metal's d and 0.7 for a metal's p."}, "notes": ["Our DFT code projects the states on free atoms' orbitals, made orthogonal by Löwdin's method, and our own script averages over energy, so counts and shares are approximate.", "A shell's centre is the mean energy of the middle 80% of its filled states, over all its element's atoms, and its marks are the means around their 10% and 90% points. Its count includes its share of the bonds, so a formally empty shell has one too.", "In our tests against measurement (in arXiv:1505.05245 and arXiv:2007.11150), r²SCAN put the d states of Zn and Cd 1.6 to 3.2 eV too high.", "Energies are from the valence-band top, and states are counted down to −12 eV, or −17 for Cd 4d. A shell may have gaps between its marks, so its centre is a mean and needn't be a level. Weight in a distant band can pull a mark far out, and the centre too.", "The shares of the highest filled and the lowest empty state are means over any states that are degenerate with them. Those within 0.3 eV can differ, since a flatter band nearby can outweigh that state.", "The rest of the states lies in shells that aren't named, such as most elements' outer s, or in no orbital, as between the atoms. Most metals' empty p shells aren't projected on, so their neighbours' counts and shares take in part of that weight.", "The remaining notes are on the crystal's structure and ground state.", "The gap in r²SCAN+rVV10 is typically 20 to 30% too narrow, by our tests."], "caution": "Some of these results are doubtful; see the notes after them.", "structure": {"cell": {"a": 7.979, "b": 9.262, "c": 9.479, "alpha": 62.88, "beta": 92.73, "gamma": 85.02}, "sites": [["N", "2i", 0.0522, 0.285, 0.2156], ["N", "2i", 0.1795, 0.6862, 0.6749], ["H", "2i", 0.0466, 0.6043, 0.1006], ["H", "2i", 0.0161, 0.2471, 0.6651], ["H", "2i", 0.0755, 0.5474, 0.3061], ["H", "2i", 0.1276, 0.3699, 0.7981], ["H", "2i", 0.1611, 0.9771, 0.221], ["H", "2i", 0.1612, 0.3162, 0.1595], ["H", "2i", 0.1883, 0.881, 0.0152], ["H", "2i", 0.3734, 0.9571, 0.5438], ["H", "2i", 0.3451, 0.1137, 0.8924], ["H", "2i", 0.3761, 0.0361, 0.1007], ["H", "2i", 0.3944, 0.3936, 0.9809], ["H", "2i", 0.3923, 0.4544, 0.1104], ["H", "2i", 0.3563, 0.8291, 0.9248], ["Cd", "2i", 0.3761, 0.5852, 0.5731], ["C", "2i", 0.0128, 0.4478, 0.7883], ["C", "2i", 0.0126, 0.8612, 0.7303], ["C", "2i", 0.0437, 0.9943, 0.2669], ["C", "2i", 0.0503, 0.6144, 0.7492], ["C", "2i", 0.0552, 0.1312, 0.6681], ["C", "2i", 0.1603, 0.8426, 0.6617], ["C", "2i", 0.2051, 0.1144, 0.6016], ["C", "2i", 0.2587, 0.9698, 0.596], ["C", "2i", 0.3085, 0.2538, 0.5394], ["C", "2i", 0.3257, 0.8572, 0.0213], ["C", "2i", 0.387, 0.7126, 0.1804], ["C", "2i", 0.4046, 0.0095, 1.0024], ["O", "2i", 0.2667, 0.3716, 0.5691], ["O", "2i", 0.327, 0.404, 0.0599], ["O", "2i", 0.3368, 0.716, 0.302], ["O", "2i", 0.4309, 0.2451, 0.4628], ["O", "2i", 0.4888, 0.5967, 0.1829]], "relaxed_in": "r²SCAN+rVV10", "starting_structure": "a measured one from the Crystallography Open Database"}, "values": {"filled_shells": {"N 2p": {"electrons_per_atom": 3.8, "centre_eV": -5.1, "lower_mark_eV": -10.2, "upper_mark_eV": -1.3}, "H 1s": {"electrons_per_atom": 0.6, "centre_eV": -5.48, "lower_mark_eV": -9.6, "upper_mark_eV": -2.6}, "Cd 4d": {"electrons_per_atom": 10.0, "centre_eV": -6.56, "lower_mark_eV": -7.7, "upper_mark_eV": -4.7}, "C 2p": {"electrons_per_atom": 2.6, "centre_eV": -4.76, "lower_mark_eV": -8.9, "upper_mark_eV": -1.0}, "O 2p": {"electrons_per_atom": 4.8, "centre_eV": -3.42, "lower_mark_eV": -7.7, "upper_mark_eV": -0.8}}, "shares_within_0.3_eV_of_the_valence_band_top_percent": {"C 2p": 77, "N 2p": 15, "O 2p": 6, "H 1s": 1, "the rest": 1}, "shares_within_0.3_eV_of_the_conduction_band_bottom_percent": {"C 2p": 75, "O 2p": 13, "N 2p": 4, "H 1s": 2, "the rest": 6}, "shares_of_the_highest_filled_state_percent": {"C 2p": 78, "N 2p": 12, "O 2p": 6, "H 1s": 3, "the rest": 1}, "shares_of_the_lowest_empty_state_percent": {"C 2p": 70, "O 2p": 15, "N 2p": 5, "H 1s": 3, "the rest": 6}}, "ground_state": {"method": "r²SCAN+rVV10", "program": "our DFT code", "energy_above_hull_meV_per_atom": 116, "magnetic_order": "none"}, "notes_on_the_results": {"notes": ["What a shell has below the lowest energy that is counted, as in the 2s bands of N, O and F, is left out, so its count can be short. That limit may run through a band here, so the marks and centres of N 2p may depend on it."]}, "run_times": {"this_property": ["Our DFT code, r²SCAN+rVV10 single point with density of states (66 atoms, 36 k-points, 7×7×7 k-mesh for the density of states): 2.4 min on 16 vCPUs (AMD EPYC)."]}}